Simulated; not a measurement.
{"formula": "YRhGe", "space_group": "Pnma", "property": "phonon-limited electrical resistivity", "method": {"name": "Harmonic phonons and their coupling to the electrons by linear response in r²SCAN, without spin–orbit coupling, and then the Boltzmann equation, whose result our own script scales to the converged plasma energy", "program": "dft", "known_error": "In our tests it gave 0.35 to 1.6 times the measured resistivities of 37 compounds, and typically 0.85 times."}, "notes": ["The mesh of phonons stands for a supercell 11 Å wide. The electrons' smearing of 0.4 eV, with which the phonons were calculated, can hide a weak charge-density wave. For the sums over the Fermi surface, the phonons and their coupling were interpolated onto a much denser mesh.", "The resistivity that is given without an axis is the inverse of the conductivity's mean over directions, the mean free path is a mean too, and the plasma energy a root mean square.", "The mean free path isn't scaled to the converged plasma energy, and its convergence with the mesh for the Fermi surface wasn't checked. With an eighth of the points on the mesh for the Fermi surface, the resistivity comes out within 1%, and the wire's differs by under 1%. The full mesh's density of states is within 3% of the converged one. The phonons' own mesh wasn't refined. At q = (0, 0, 0.5), q = (0, 0.5, 0.5), q = (0.5, 0, 0.5) and q = (0.5, 0.5, 0.5) in the reciprocal axes of the cell that is given, where a distortion would double the primitive cell, the phonons are merely interpolated, so an instability there could be missed.", "In our tests on 20 superconductors, λ in r²SCAN was typically 1.5 times the value inferred from experiment."], "structure": {"cell": {"a": 6.93, "b": 4.294, "c": 7.541}, "sites": [["Y", "4c", 0.0024, 0.25, 0.1957], ["Rh", "4c", 0.1545, 0.25, 0.5679], ["Ge", "4c", 0.2901, 0.25, 0.896]], "relaxed_in": "r²SCAN", "starting_structure": "a calculated one from the Materials Project"}, "values": {"resistivity_300K_microohm_cm": 50, "resistivity_by_axis_300K_microohm_cm": {"a": 76, "b": 36, "c": 52}, "resistivity_rise_300K_percent_per_K": 0.35, "resistivity_77K_microohm_cm": 8.8, "resistivity_of_8nm_wire_along_best_of_three_axes_300K_microohm_cm": 51, "current_weighted_mean_free_path_300K_nm": 5.2, "drude_lifetime_300K_fs": 11, "electronic_thermal_conductivity_by_wiedemann_franz_300K_W_per_m_K": 15, "plasma_energy_eV": 3.0, "plasma_energy_by_axis_eV": {"a": 2.5, "b": 3.5, "c": 3.0}, "root_mean_square_fermi_speed_1e6_m_per_s": 0.41, "states_of_both_spins_at_fermi_level_per_eV_per_atom": 0.39, "electron_phonon_coupling_lambda": 0.38, "transport_electron_phonon_coupling": 0.4, "phonon_energy_below_which_half_of_the_transport_coupling_lies_meV": 14, "phonon_energy_below_which_half_of_the_resistivity_at_77K_lies_meV": 12}, "ground_state": {"method": "r²SCAN", "program": "dft", "energy_above_hull_meV_per_atom": 0, "magnetic_order": "none"}, "notes_on_the_results": {"notes": ["In μΩ cm, the resistivity is 1207 times the transport coupling, λ_tr, over the square of the plasma energy in eV, times 0.97 for how fully 300 K excites the phonons, and times 0.98 for the rest: the current favours the states that scatter least, and the bands change within kT of the Fermi level. The rise with temperature and the value at 77 K are by Ziman's formula, which at 77 K lay 10 to 80% above the full Boltzmann equation in our tests.", "The wire is a square one along b, the best of three directions at right angles, whose walls scatter every electron diffusely. Wires in other directions may differ: in our two tests on cubic metals, they gave up to 7% more in NiAl, and about twice as much in ReO₃."]}, "run_times": {"this_property": ["r²SCAN single point (12 atoms, 54 k-points): 12 s on 4 vCPUs (Intel Xeon).", "r²SCAN single point (12 atoms, 400 k-points): 27 s on 16 vCPUs (Intel Xeon).", "r²SCAN relaxation (12 atoms, 168 k-points, 2 steps): 6 s on 16 vCPUs (AMD EPYC).", "r²SCAN DFPT electron–phonon coupling with its ground state, Boltzmann resistivity and Eliashberg equations (12 atoms, 216 k-points, 8-point q-mesh, 4,096-point fine k- and q-mesh): 65 min on 60 vCPUs (Intel Xeon).", "Together these used 65 vCPU-hours."]}}